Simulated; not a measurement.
{"formula": "BaCu2SiSe3S", "space_group": "P1", "property": "lattice thermal conductivity", "of": {"temperature_K": 600}, "method": {"name": "the phonons' Boltzmann equation with three-phonon, four-phonon and isotope scattering, and wave-like tunnelling between branches, on forces from r²SCAN+rVV10", "program": "The DFT code, phono3py 4.13 and FourPhonon 1.3, with our own scripts for the force constants", "known_error": "In our tests near 300 K, some in PBEsol, crystals that were too anharmonic for this method or had imaginary modes came out at 0.3 to 4 times the measured value."}, "notes": ["Se and S are ordered here on sites with like surroundings, over which a real sample may mix them at random. The conductivity is the ordered model's. Scattering by disorder is left out, so the disordered alloy's may be several times lower, above all where it mixes unlike masses.", "An element's sites are numbered in the order in which the structure lists them.", "Wavevectors q are in the reciprocal axes of the conventional cell.", "The remaining notes are on the crystal's structure and ground state.", "r²SCAN+rVV10 puts Cu's and Ag's filled d levels too high, so such a compound's gap is typically 0.6 to 1.1 eV too narrow, and can close."], "caution": "Some of these results are doubtful; see the notes after them.", "values": {"conductivity_W_per_m_K": null}, "structure": {"cell": {"a": 6.351, "b": 6.191, "c": 6.464, "alpha": 78.85, "beta": 61.42, "gamma": 59.36}, "sites": [["Ba", "1a", 0, 0, 0], ["Cu", "1a", 0.4793, 0.2939, 0.5899], ["Cu", "1a", 0.3563, 0.7607, 0.3966], ["Si", "1a", -0.0136, 0.5081, 0.516], ["Se", "1a", 0.3698, 0.4806, 0.1876], ["Se", "1a", 0.5993, 0.852, 0.513], ["Se", "1a", 0.9336, 0.1719, 0.5038], ["S", "1a", 0.0267, 0.5196, 0.8213]], "relaxed_in": "r²SCAN+rVV10", "starting_structure": "a calculated one from the Open Quantum Materials Database"}, "ground_state": {"method": "r²SCAN+rVV10", "program": "dft", "energy_above_hull_meV_per_atom": 51, "magnetic_order": "none"}, "notes_on_the_results": {"notes": ["The conductivity isn't settled, since at 600 K the calculated widths of its phonons are on average 53.0% of their frequencies, counting none as over 100%, and we trust this perturbation theory only up to 8%. Without four-phonon scattering, whose calculated rates are unsure once they are so high, the mean width would be 28.6%. The fitted force constants give no imaginary phonon.", "The solution itself came to 0.26 W/(m K), as a mean over directions. That and the figures below may be far off, and count as no values. In our tests, crystals that were too anharmonic mostly came out at 0.4 to 0.9 times their measured conductivities, but CuI at 4 times. The force constants were fitted to the forces in 296 randomly displaced supercells, with Born charges found by perturbation theory with r²SCAN.", "By direction, the solution came to 0.33 W/(m K) along a, 0.25 along b and 0.25 along c, and its principal values are 0.19, 0.26 and 0.33. The lowest lies 36° from the normal to a and b.", "The heat capacity is 1.69 MJ/(m³ K). In displacements as large as classical thermal motion's, the cubic forces are 28% of the harmonic ones. The strongest bonds set that figure, which says little of a loosely held atom. Over all the modes, most of which carry little heat, the phonons' widths are on average 53.0% of their frequencies, and would be 28.6% without four-phonon scattering. Four-phonon collisions make 53% of the scattering of those that carry the heat.", "Half of the heat is carried by phonons below 100 cm⁻¹, and nine tenths below 414, in a spectrum that reaches 516 and whose widest gap runs from 293 to 393. Half is carried by free paths of over 0.16 nm, in modes that hold 7.7% of the heat capacity. Half is carried by phonons that are faster than 0.91 km/s, and half by those that live longer than 0.18 ps. These medians follow whichever modes still carry the heat, so more scattering can raise them.", "By frequency, in steps of 100 cm⁻¹ from zero, the shares of the heat are 50, 23, 3, 3, 15 and 6%. By branch, counted from the lowest at each wavevector, the first 6 carry 7, 8, 5, 8, 5 and 1%, and the other 18 together 65%.", "These are the 8 modes with the largest shares of the heat on this mesh of 1,331 wavevectors, each with its number of equivalent wavevectors, its frequency, speed and lifetime, and their joint share: branch 1 at q = (0, 0, 1/11), ×2, 8 cm⁻¹, 1.9 km/s, 3.7 ps, 2.8%; branch 4 at q = (1/11, 1/11, 0), ×2, 23 cm⁻¹, 3.5 km/s, 0.53 ps, 1.4%; branch 2 at q = (1/11, 1/11, 0), ×2, 13 cm⁻¹, 2.2 km/s, 1.0 ps, 1.0%; branch 1 at q = (1/11, 0, 1/11), ×2, 12 cm⁻¹, 1.7 km/s, 1.6 ps, 1.0%; branch 2 at q = (1/11, 0, 0), ×2, 12 cm⁻¹, 1.9 km/s, 0.87 ps, 0.7%; branch 1 at q = (0, 1/11, −1/11), ×2, 12 cm⁻¹, 1.5 km/s, 1.5 ps, 0.6%; branch 2 at q = (1/11, 1/11, 1/11), ×2, 11 cm⁻¹, 1.7 km/s, 0.98 ps, 0.6%; branch 24 at q = (0, 0, 1/11), ×2, 511 cm⁻¹, 3.4 km/s, 0.42 ps, 0.5%. The modes nearest Γ also stand for the longer waves that the mesh misses, so their shares, and those of the lowest frequencies, depend on the mesh. The four-phonon rates are sampled at random, so the lifetime and share of a mode that is scattered mostly that way can be far off.", "It would be 28% higher without four-phonon scattering, 1% higher with one isotope of each element, and the same by relaxation times, which treat every collision as resisting the flow. Tunnelling between modes gives 89% of it, or 0.23 W/(m K), which is left out of the shares of the heat above. In grains of 100 nm, whose walls scatter every phonon, it is 0.26 W/(m K), or 100% as much. That includes 0.23 W/(m K) of tunnelling, which was calculated again with the walls' scattering added to the modes' widths. Of the heat in those grains, tunnelling aside, half is carried below 100 cm⁻¹ and nine tenths below 414, and the lowest three branches carry 20%. With tunnelling, the conductivity within such a grain is 0.33 W/(m K) along a, 0.25 along b and 0.25 along c. Tunnelling isn't calculated again for the mean values without four-phonon scattering and with one isotope of each element, but is held at 0.23 W/(m K).", "By the fitted force constants, the lowest optical mode at Γ is 18 cm⁻¹, with 68% of its kinetic energy on Cu (62% on Cu1) and 19% on Se (14% on Se1); and the lowest mode of the waves that double the cell, at q = (1/2, 1/2, 1/2), is 6 cm⁻¹, with 69% of its kinetic energy on Cu (60% on Cu1), 18% on Se (11% on Se1) and 12% on Ba. Under 40 cm⁻¹ the fit can be off by tens of cm⁻¹, and can hide a weak instability. A mode can be low because its atoms are heavy, so these shares needn't show which atom is held most loosely.", "At 600 K its phonons are strongly damped. Heat then also shifts their frequencies, which is left out, and can change the value by a third or more.", "In its harmonic spectrum, by frozen waves, a mode at Γ or on the zone's boundary is too soft, beside the calculation's noise, to be sure of its frequency or that it's real.", "The remaining notes are on the crystal's structure and ground state.", "The crystal's relaxation moved far from the starting structure."]}, "run_times": {"this_property": ["Drawing of randomly displaced supercells: 2 s on 4 vCPUs (Intel Xeon).", "r²SCAN+rVV10 single point, 220 runs: from 5 s (32 atoms, 2×2×2 k-mesh) to 37 s (40 atoms, 9 k-points) on 16 vCPUs, summing to 41 min.", "r²SCAN+rVV10 single point, 80 runs (24 atoms): from 14 s (9 k-points) to 27 s (12 k-points) on 4 vCPUs, summing to 26 min.", "r²SCAN DFPT permittivity and Born charges with their ground state (8 atoms, 5×5×5 k-mesh, further k-points of its own for the field's response): 53 s on 16 vCPUs (AMD EPYC).", "phono3py and FourPhonon, phonon Boltzmann transport with three-phonon scattering and randomly sampled four-phonon processes, after a fit of force constants to given forces (8 atoms, 1,331 three-phonon q-points): 12 min on 16 vCPUs (Intel Xeon).", "Together these used 16 vCPU-hours."]}}